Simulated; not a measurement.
{"formula": "Sr3Pd2Sb4", "space_group": "C2/m", "property": "electric field gradients and quadrupole couplings", "method": {"name": "r²SCAN+rVV10", "program": "our DFT code", "known_error": "In our tests on 74 crystals, 83 quadrupole couplings of various elements lay typically 10% from the measured ones, and within 25% four times in five, though small ones can be far off."}, "notes": ["The gradients are for atoms at rest. Vzz is the tensor's principal value of largest size. A coupling is the size of eQVzz/h, for the isotope's tabulated quadrupole moment Q (Stone, IAEA, INDC(NDS)-0833, 2021). A site's number counts its element's sites in the structure's order.", "Spin–orbit coupling is left out, which can move the gradients at and beside Sb. In our tests it moved some heavy elements' by next to nothing, and Bi's in Bi₂Se₃ by over half.", "The gradient at Pd is what is left of large parts that cancel. In our repeats of gradients over 0.3 × 10²¹ V/m² that passed our other checks, our DFT code's and VASP's sizes differed by over a quarter at 3 of 36 sites of Pd and 12 of 55 of Pt."], "caution": "Some of these results are doubtful; see the notes after them.", "structure": {"cell": {"a": 12.016, "b": 4.776, "c": 9.052, "beta": 100.66}, "sites": [["Sr", "2a", 0, 0, 0], ["Sr", "4i", 0.3417, 0, 0.3402], ["Pd", "4i", 0.3943, 0, 0.7138], ["Sb", "4i", 0.0641, 0, 0.3801], ["Sb", "4i", 0.2816, 0, 0.9296]], "relaxed_in": "r²SCAN+rVV10", "starting_structure": "a calculated one from the Alexandria database"}, "values": {"sites": {"Sr1": {"Vzz_1e21_V_per_m2": -2.37, "asymmetry": 0.8, "isotope": "87Sr", "quadrupole_coupling_size_MHz": 17.5, "highest_NQR_line_MHz": 2.75}, "Sr2": {"Vzz_1e21_V_per_m2": -2.14, "asymmetry": 0.48, "isotope": "87Sr", "quadrupole_coupling_size_MHz": 15.8, "highest_NQR_line_MHz": 2.58}, "Pd": {"Vzz_1e21_V_per_m2": -5.68, "asymmetry": 0.95, "isotope": "105Pd", "quadrupole_coupling_size_MHz": 90.7, "highest_NQR_line_MHz": 24.2}, "Sb1": {"Vzz_1e21_V_per_m2": 30.5, "asymmetry": 0.24, "Vzz_axis": "towards a neighbouring Sb", "isotope": "121Sb", "quadrupole_coupling_size_MHz": 401, "highest_NQR_line_MHz": 119}, "Sb2": {"Vzz_1e21_V_per_m2": 34.0, "asymmetry": 0.67, "Vzz_axis": "along b", "isotope": "121Sb", "quadrupole_coupling_size_MHz": 446, "highest_NQR_line_MHz": 125}}}, "ground_state": {"method": "r²SCAN+rVV10", "program": "our DFT code", "energy_above_hull_meV_per_atom": 36, "magnetic_order": "none"}, "notes_on_the_results": {"notes": ["By Löwdin's projections, Sb1's p orbital along the axis of Vzz holds 0.99 electrons, and the two across it 1.35 each on average; Sb2's p orbital along the axis of Vzz holds 0.93 electrons, and the two across it 1.29 each on average. These counts move charge from anions to cations, so they compare only between sites with like neighbours, and to about 0.03 electron. In our tests such counts followed large changes of a gradient, but not always those of about 10%.", "At Sr1, Sr2 and Pd, a coarser mesh of k-points may change the gradient by up to a quarter, or by 0.04 × 10²¹ V/m² where it is small.", "Where the asymmetry is near 1, Vzz's sign and axis say little."]}, "run_times": {"this_property": ["Our DFT code, r²SCAN+rVV10 single point with electric field gradients, 2 runs (9 atoms): 24 s (768 k-points) and 32 s (1,600 k-points) on 16 vCPUs (AMD EPYC).", "Our DFT code, r²SCAN+rVV10 single point (9 atoms, 384 k-points): 19 s on 16 vCPUs (AMD EPYC).", "Together these used 20 vCPU-minutes."]}}